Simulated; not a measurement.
{"material": "Im-3m Ta(110) on Pnma Ru₂Si(010)", "family": "joints between two conductors", "design": {"substrate": "Ru2Si", "film": "Ta", "fit": 1}, "method": "One abrupt interface between two stoichiometric slabs in vacuum, at 0 K, with the film strained to the substrate. Indices are on the axes of each space group's standard setting. Each crystal was relaxed beforehand in r²SCAN+rVV10 in VASP. The learned potential PET-MAD ranked its faces and endings, and with D3 chose the arrangement, and but for magnetic metals and some other magnets set the film's thinning and inner displacements and each slab's far face, which DFT holds as they are. r²SCAN+rVV10 in our DFT code (PAW, 480 eV, dipole correction) relaxed up to 6 Å on each side of the interface, and the same atoms of each slab alone, for up to three pairs of endings. The values are those of the pair with the highest work of separation less the cost of its two cuts, which is the potential's less what the bare slabs gain in DFT.", "check_against_measurements": {"summary": "The works were compared with published values for 30 pairs. The 6 pairs of solid elements, whose values rest on estimated surface energies, were 0.27 J/m² off (root mean square), but the 24 of a metal on a carbide, nitride or boride, mostly measured as liquid drops and then raised by 28% (the median by which the solid metals' calculated surface energies exceed their liquids' measured surface tensions), were 1.3 J/m² too high on average, and their differences hardly beat predicting none (1.15 against 1.26 J/m²). The work functions of 41 faces, nearly all of elements, were 0.31 eV off, and 0.11 eV too low on average. Works between other compounds, and the distance, are unchecked. About a fifth of the library was added after this comparison: most of its magnets, ordered alloys and semimetals, every crystal of over 24 atoms, and those with Pr, Nd or a noble gas.", "properties": {"work of separation": {"bar": "missed, with an error in a change of 1.18 J/m², against a bar of 0.45 and 1.44 for predicting no change", "least_change_taken_as_resolved": "1.45 J/m²"}, "contact potential": {"bar": "missed, with an error in a change of 0.41 eV, against a bar of 0.30 and 0.82 for predicting no change", "least_change_taken_as_resolved": "0.45 eV"}}}, "warnings": ["Nothing tests how far the two crystals would react in time, or whether this interface could be grown. Other faces, endings or oxygen contents can give very different values."], "substrate": {"formula": "Ru2Si", "space_group": "Pnma", "lattice_lengths_A": [5.26, 4.004, 7.383], "face": "(010)", "cells_in_the_ending": 1, "outer_planes_before_relaxing": "Ru₄Si₂, Ru₄Si₂ at 2.0 Å", "on_the_relaxed_bare_face": "each element's outermost atom lies at a depth of 0.0 Å for Si and 0.0 Å for Ru", "bare_work_function_eV": 4.88}, "film": {"formula": "Ta", "space_group": "Im-3m", "lattice_lengths_A": [3.294, 3.294, 3.294], "face": "(110)", "cells_in_the_ending": 1, "outer_planes_before_relaxing": "Ta, Ta at 2.3 Å", "note": "The lattice lengths are the unstrained crystal's, and the bare levels the strained film's.", "bare_work_function_eV": 5.11}, "fit": "11 cells of Ta(110) on 2 of Ru₂Si(010), with [1-13] along [100], in 77.7 Å² and 127 atoms; the film is strained by −3.7% and −4.4% in the plane and +4.3% along its normal", "values": {"work_of_separation_J_per_m2": 5.39, "shortest_distance_across_A": 2.48, "contact_potential_eV": 0.23}, "standard_errors": {}, "definitions": {"work_of_separation_J_per_m2": "The energy to part the interface into two relaxed slabs, with the film still strained.", "shortest_distance_across_A": "The shortest distance between an atom of the substrate and one of the film.", "contact_potential_eV": "The film's work function less the substrate's, on the bare faces that join."}, "search": ["the learned potential PET-MAD, with D3's dispersion, relaxed 32 placings, and has a work of separation of 5.56 J/m² for this one", "Ru₂Si ends, before relaxing and in one cell of its face, in Ru₄Si₂, Ru₄Si₂ at 2.0 Å"], "other_endings": [], "bonding": "shortest distance across 2.48 Å (Ta–Ru, the film's atom first); contacts within 1.17 times their covalent radii and 0.7 Å of both atoms' shortest: Ta–Ru 34.8 per nm² at 2.48–3.25 Å, Ta–Si 11.6 per nm² at 2.57–2.97 Å", "structure": {"cell_A": [[5.26, 0.0, 0.0], [0.0, 14.767, 0.0], [0.0, 0.0, 35.84]], "symbols": "Ru Ru Ru Ru Si Si Ru Ru Ru Ru Si Si Ru Ru Ru Ru Si Si Ru Ru Ru Ru Si Si Ru Ru Ru Ru Si Si Ru Ru Ru Ru Si Si Ru Ru Ru Ru Si Si Ru Ru Ru Ru Si Si Ru Ru Ru Ru Si Si Ru Ru Ru Ru Si Si Ru Ru Ru Ru Si Si Ru Ru Ru Ru Si Si Ta Ta Ta Ta Ta Ta Ta Ta Ta Ta Ta Ta Ta Ta Ta Ta Ta Ta Ta Ta Ta Ta Ta Ta Ta Ta Ta Ta Ta Ta Ta Ta Ta Ta Ta Ta Ta Ta Ta Ta Ta Ta Ta Ta Ta Ta Ta Ta Ta Ta Ta Ta Ta Ta Ta", "substrate_atoms": 72, "positions_from_the_learned_potential_A": [[0.08, 5.8, 7.08], [2.71, 5.28, 7.08], [0.93, 3.07, 6.98], [3.56, 0.62, 6.98], [1.03, 0.62, 7.0], [3.66, 3.07, 7.0], [5.18, 1.59, 9.04], [2.55, 2.1, 9.04], [4.41, 4.21, 8.96], [1.77, 6.87, 8.96], [4.19, 6.74, 8.95], [1.56, 4.34, 8.95], [0.1, 5.84, 10.97], [2.73, 5.24, 10.97], [0.86, 3.22, 10.99], [3.49, 0.47, 10.99], [1.08, 0.74, 10.98], [3.71, 2.96, 10.98], [5.13, 1.56, 13.01], [2.5, 2.15, 12.96], [4.4, 4.19, 12.99], [1.81, 6.89, 12.99], [4.25, 6.65, 13.02], [1.57, 4.43, 13.0], [0.19, 5.82, 15.03], [2.79, 5.27, 14.95], [0.86, 3.2, 15.01], [3.39, 0.49, 14.93], [0.97, 0.69, 15.03], [3.65, 2.94, 14.97], [4.88, 1.55, 16.96], [2.25, 2.03, 17.01], [4.29, 4.14, 17.0], [2.06, 6.93, 17.03], [4.47, 6.7, 16.95], [1.62, 4.49, 16.94], [0.08, 13.18, 7.08], [2.71, 12.67, 7.08], [0.93, 10.45, 6.98], [3.56, 8.0, 6.98], [1.03, 8.01, 7.0], [3.66, 10.45, 7.0], [5.18, 8.97, 9.04], [2.55, 9.49, 9.04], [4.41, 11.59, 8.96], [1.77, 14.25, 8.96], [4.19, 14.12, 8.95], [1.56, 11.72, 8.95], [0.1, 13.22, 10.97], [2.73, 12.62, 10.97], [0.86, 10.61, 10.99], [3.49, 7.85, 10.99], [1.08, 8.12, 10.98], [3.71, 10.34, 10.98], [5.2, 8.92, 12.92], [2.56, 9.51, 12.97], [4.4, 11.55, 12.96], [1.72, 14.29, 12.97], [4.14, 14.02, 12.94], [1.57, 11.8, 12.97], [0.05, 13.21, 14.84], [2.71, 12.64, 14.92], [0.85, 10.48, 14.95], [3.66, 7.96, 15.0], [1.23, 8.08, 15.0], [3.72, 10.42, 14.98], [0.12, 8.94, 17.12], [2.77, 9.62, 17.1], [4.54, 11.74, 16.98], [1.41, 14.04, 17.09], [3.95, 14.05, 16.86], [1.66, 11.66, 16.78], [3.59, 5.06, 28.86], [5.03, 5.74, 26.54], [3.59, 5.07, 24.09], [4.97, 5.74, 21.64], [3.43, 5.14, 19.18], [4.07, 7.75, 28.86], [0.25, 8.42, 26.54], [4.07, 7.75, 24.09], [0.17, 8.42, 21.66], [3.87, 7.8, 19.26], [1.2, 6.41, 28.86], [2.64, 7.08, 26.54], [1.2, 6.41, 24.09], [2.55, 7.07, 21.64], [0.94, 6.39, 19.22], [4.55, 10.43, 28.86], [0.72, 11.11, 26.54], [4.55, 10.44, 24.09], [0.73, 11.12, 21.65], [4.48, 10.42, 19.27], [1.68, 9.09, 28.86], [3.12, 9.76, 26.54], [1.68, 9.09, 24.09], [3.07, 9.76, 21.68], [1.55, 9.1, 19.33], [5.03, 13.12, 28.86], [1.2, 13.79, 26.54], [5.03, 13.12, 24.09], [1.27, 13.8, 21.66], [5.16, 13.12, 19.24], [2.16, 11.78, 28.86], [3.59, 12.45, 26.54], [2.16, 11.78, 24.09], [3.63, 12.45, 21.64], [2.25, 11.83, 19.25], [0.25, 1.04, 28.86], [1.68, 1.71, 26.54], [0.25, 1.04, 24.09], [1.75, 1.72, 21.68], [0.48, 1.02, 19.26], [2.64, 14.46, 28.86], [4.07, 0.37, 26.54], [2.64, 14.46, 24.09], [4.14, 0.37, 21.66], [2.85, 14.53, 19.26], [0.72, 3.72, 28.86], [2.16, 4.4, 26.54], [0.72, 3.72, 24.09], [2.13, 4.39, 21.65], [0.72, 3.67, 19.25], [3.12, 2.38, 28.86], [4.55, 3.05, 26.54], [3.12, 2.38, 24.09], [4.58, 3.06, 21.67], [3.29, 2.45, 19.27]], "relaxed_positions_A": [[0.08, 5.8, 7.08], [2.71, 5.28, 7.08], [0.93, 3.07, 6.98], [3.56, 0.62, 6.98], [1.03, 0.62, 7.0], [3.66, 3.07, 7.0], [5.18, 1.59, 9.04], [2.55, 2.1, 9.04], [4.41, 4.21, 8.96], [1.77, 6.87, 8.96], [4.19, 6.74, 8.95], [1.56, 4.34, 8.95], [0.1, 5.84, 10.97], [2.73, 5.24, 10.97], [0.86, 3.22, 10.99], [3.49, 0.47, 10.99], [1.08, 0.74, 10.98], [3.71, 2.96, 10.98], [5.18, 1.57, 12.99], [2.54, 2.13, 12.95], [4.41, 4.19, 13.0], [1.8, 6.88, 12.99], [4.25, 6.67, 13.02], [1.6, 4.42, 12.99], [0.14, 5.82, 15.04], [2.75, 5.27, 14.99], [0.87, 3.2, 15.0], [3.43, 0.5, 14.95], [0.98, 0.7, 15.04], [3.63, 2.94, 14.96], [4.94, 1.64, 17.0], [2.29, 2.03, 17.07], [4.28, 4.15, 16.99], [1.98, 6.98, 17.05], [4.42, 6.73, 16.97], [1.58, 4.48, 16.98], [0.08, 13.18, 7.08], [2.71, 12.67, 7.08], [0.93, 10.45, 6.98], [3.56, 8.0, 6.98], [1.03, 8.01, 7.0], [3.66, 10.45, 7.0], [5.18, 8.97, 9.04], [2.55, 9.49, 9.04], [4.41, 11.59, 8.96], [1.77, 14.25, 8.96], [4.19, 14.12, 8.95], [1.56, 11.72, 8.95], [0.1, 13.22, 10.97], [2.73, 12.62, 10.97], [0.86, 10.61, 10.99], [3.49, 7.85, 10.99], [1.08, 8.12, 10.98], [3.71, 10.34, 10.98], [5.21, 8.94, 12.94], [2.58, 9.5, 12.97], [4.41, 11.56, 12.97], [1.74, 14.3, 12.98], [4.18, 14.05, 12.95], [1.6, 11.79, 12.98], [0.06, 13.21, 14.88], [2.71, 12.66, 14.95], [0.88, 10.51, 14.95], [3.59, 7.95, 15.02], [1.15, 8.09, 14.96], [3.72, 10.42, 15.0], [0.09, 8.99, 17.06], [2.77, 9.61, 17.18], [4.49, 11.75, 17.0], [1.49, 14.07, 17.12], [4.06, 14.13, 16.9], [1.62, 11.66, 16.82], [3.59, 5.01, 28.95], [5.02, 5.69, 26.63], [3.59, 5.01, 24.18], [4.97, 5.68, 21.7], [3.43, 5.1, 19.18], [4.07, 7.7, 28.95], [0.24, 8.37, 26.63], [4.07, 7.7, 24.18], [0.16, 8.38, 21.74], [3.87, 7.76, 19.31], [1.2, 6.35, 28.95], [2.63, 7.03, 26.63], [1.2, 6.36, 24.18], [2.55, 7.02, 21.71], [0.94, 6.31, 19.23], [4.54, 10.38, 28.95], [0.72, 11.06, 26.63], [4.54, 10.38, 24.18], [0.73, 11.07, 21.74], [4.47, 10.37, 19.32], [1.67, 9.04, 28.95], [3.11, 9.71, 26.63], [1.67, 9.04, 24.18], [3.06, 9.71, 21.75], [1.54, 9.03, 19.35], [5.02, 13.07, 28.95], [1.2, 13.74, 26.63], [5.02, 13.07, 24.18], [1.27, 13.74, 21.72], [5.15, 13.04, 19.29], [2.15, 11.72, 28.95], [3.59, 12.4, 26.63], [2.15, 11.73, 24.18], [3.64, 12.39, 21.73], [2.24, 11.79, 19.31], [0.24, 0.98, 28.95], [1.68, 1.66, 26.63], [0.24, 0.99, 24.18], [1.74, 1.68, 21.74], [0.46, 0.94, 19.29], [2.63, 14.41, 28.95], [4.07, 0.32, 26.63], [2.63, 14.41, 24.18], [4.14, 0.32, 21.72], [2.85, 14.46, 19.31], [0.72, 3.67, 28.95], [2.15, 4.34, 26.63], [0.72, 3.67, 24.18], [2.13, 4.34, 21.71], [0.72, 3.6, 19.3], [3.11, 2.33, 28.95], [4.54, 3.0, 26.63], [3.11, 2.33, 24.18], [4.57, 3.01, 21.73], [3.28, 2.39, 19.32]], "largest_force_eV_per_A": 0.071}, "run_times": ["structure search with the learned potential PET-MAD and D3 (127 atoms): 133 s on 16 vCPUs (Intel Xeon).", "r²SCAN+rVV10 relaxation of a slab in our DFT code, 3 runs (55 to 127 atoms): 110 to 549 s each on 16 vCPUs (AMD EPYC, Intel Xeon).", "r²SCAN+rVV10 single point of a slab in our DFT code, 3 runs (55 to 127 atoms): 39 to 208 s each on 16 vCPUs (AMD EPYC)."]}